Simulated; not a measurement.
{"formula": "Ca2HgUS6", "space_group": "R3", "property": "orbital make-up of the electronic states", "method": {"name": "r²SCAN+rVV10, with Löwdin's projections of the states", "program": "our DFT code", "known_error": "In our tests on 61 crystals, our DFT code and VASP agreed within 0.05 eV on a centre and 1 point on a share nine times in ten, but another choice of orbitals often changes a share by 10 to 60% of itself, and typically moves a centre by 0.1 eV, or by 0.3 for an early metal's d and 0.7 for a metal's p."}, "notes": ["Our DFT code projects the states on free atoms' orbitals, made orthogonal by Löwdin's method, and our own script averages over energy, so counts and shares are approximate.", "A shell's centre is the mean energy of the middle 80% of its filled states, over all its element's atoms, and its marks are the means around their 10% and 90% points. Its count includes its share of the bonds, so a formally empty shell has one too.", "In reality the 5f states of U are much changed by spin–orbit coupling and by correlation, which are left out, so their figures are only a rough guide.", "The shares of the highest filled and the lowest empty state are means over any states that are degenerate with them. Those within 0.3 eV can differ, since a flatter band nearby can outweigh that state.", "The rest of the states lies in shells that aren't named, such as most elements' outer s, or in no orbital, as between the atoms. Most metals' empty p shells aren't projected on, so their neighbours' counts and shares take in part of that weight.", "The empty d shell of Ca is projected on for the shares, and not for the counts.", "The d shells of Ca and U are wide enough to take in part of the neighbours' states, so their weight in the filled states can be too high.", "These states are calculated without spin–orbit coupling, which would split Hg 5d.", "The remaining notes are on the crystal's structure and ground state.", "The gap in r²SCAN+rVV10 is typically 20 to 30% too narrow, by our tests.", "With spin–orbit coupling a gap in r²SCAN+rVV10 is usually too narrow, so it needn't be nearer the real one than the gap without."], "values": {"filled_shells": {"Hg 5d": {"electrons_per_atom": 9.9, "centre_eV": -6.08, "lower_mark_eV": -6.3, "upper_mark_eV": -4.9}, "U 6d": {"electrons_per_atom": 2.9, "centre_eV": null, "lower_mark_eV": null, "upper_mark_eV": -1.3}, "U 5f": {"electrons_per_atom": 2.7, "centre_eV": -0.92, "lower_mark_eV": -2.1, "upper_mark_eV": -0.4}, "S 3p": {"electrons_per_atom": 4.7, "centre_eV": -1.45, "lower_mark_eV": -3.1, "upper_mark_eV": -0.3}}, "shares_within_0.3_eV_of_the_valence_band_top_percent": {"S 3p": 85, "U 5f": 6, "Ca 3d": 4, "Hg 5d": 2, "U 6d": 1, "the rest": 2}, "shares_within_0.3_eV_of_the_conduction_band_bottom_percent": {"U 5f": 93, "S 3p": 3, "Ca 3d": 1, "U 6d": 1, "the rest": 3}, "shares_of_the_highest_filled_state_percent": {"S 3p": 85, "U 5f": 6, "Hg 5d": 4, "Ca 3d": 3, "the rest": 1}, "shares_of_the_lowest_empty_state_percent": {"U 5f": 98, "S 3p": 1, "Ca 3d": 1}}, "structure": {"cell": {"a": 6.877, "c": 18.718}, "sites": [["Ca", "3a", 0, 0, 0], ["Ca", "3a", 0, 0, 0.4796], ["Hg", "3a", 0, 0, 0.2256], ["U", "3a", 0, 0, 0.7988], ["S", "9b", 0.0428, 0.3495, 0.3936], ["S", "9b", 0.0433, 0.6736, 0.5567]], "relaxed_in": "r²SCAN+rVV10", "starting_structure": "a calculated one from the Alexandria database"}, "ground_state": {"method": "r²SCAN+rVV10", "program": "our DFT code", "energy_above_hull_meV_per_atom": 136, "magnetic_order": "none"}, "notes_on_the_results": {"notes": ["Part of U 6d lies far down, among the s bands, which pull its lower mark down to −11.7 eV, and can pull its centre too, which comes out at −4.11 eV, so neither is given as a value.", "Energies are from the valence-band top, and states are counted down to −12 eV, or −17 for Hg 5d, U 6d and S 3p. A shell may have gaps between its marks, so its centre is a mean and needn't be a level. Weight in a distant band can pull a mark far out, and the centre too."]}, "run_times": {"this_property": ["Our DFT code, r²SCAN+rVV10 single point with density of states, 2 runs (10 atoms, 5×5×5 k-mesh, 10×10×10 k-mesh for the density of states): 23 to 69 s each on 16 vCPUs.", "Of these, the runs added for the analysis of the shells (methods run: r²SCAN+rVV10) used 18 vCPU-minutes.", "Of these, the runs added for the analysis of the band edges (methods run: r²SCAN+rVV10) used 6.1 vCPU-minutes.", "A calculation may also rest on runs that weren't added for it."]}}